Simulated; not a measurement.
{"material": "amorphous SiO₂/largely crystalline HfO₂ with an oxide layer of 75% Sr and 25% Eu", "family": "dipole layers between amorphous silica and largely crystalline hafnia", "design": {"dopant": "Eu", "codopant": "Sr", "share": 75}, "added_cations_1e14_per_cm2": {"Eu": 1.81, "Sr": 5.44}, "method": "Learned potentials made this structure. NEP89 quenched the two films, and PET-MAD relaxed them, and then, with every mass set to 25 u, melted the middle of the stack at 5000 K, held it at 3200 K for 4.5 ps, cooled it to 1400 K in 9 ps and then to 100 K, and relaxed it. r²SCAN in VASP at 420 eV (PAW, Γ point, dipole correction) then relaxed it for up to 12 steps, towards 0.12 eV/Å. Atoms tagged 0 stayed where the potentials put them, and those tagged 2 moved as one body. A threshold shift is the vacuum step of a blank, which is the same stack with a layer of HfO₂, less this stack's. The learned potential is poor for open 4f shells, so it melted Y in place of Eu, and only the DFT relaxation tells the two apart. There Eu is trivalent, with its 4f electrons held in the core, so their levels are left out of the gap. Our DFT code has no PAW file of Eu, Gd or Yb with 4f in the core, so VASP calculated these cells. The undoped ones are our DFT code's.", "check_against_measurements": "This method missed its check: for six elements, differences between mean shifts were 0.32 V off, where 0.25 was allowed and predicting no change gives 0.44. That supports a large change's direction, and not its size. The other quantities are unchecked. No measured shift was compared for Eu. Measured with Sr alone, in other stacks: the most negative of five caps of unknown dose (Kirsch et al., Applied Physics Letters, 2008), whose shifts were 0.25 to 0.6 V in size (Sivasubramani et al., VLSI Symposium 2007).", "limits": "There is no silicon channel, gate metal or fixed charge, and the layer was put at the interface by hand. The potentials have no explicit long-range electrostatics. PET-MAD's energies favour large dipoles more than r²SCAN's do, so it probably exaggerates differences between layers. The slab's free faces can set its gap. The melt's height is fixed by an assumed volume for each oxide, which the added thickness mostly repeats.", "note": "This is one small glass. Its step scatters from glass to glass by 0.6 to 1.2 V, depending on the layer, so only the mean of many is a prediction. A state's shares are of its weight inside VASP's PAW spheres, and another division would give other shares.", "zero_of_the_shifts": "The blank only adds HfO₂ to HfO₂, which should shift nothing, yet its vacuum step lies 0.26 ± 0.05 V from that of the stack with no layer, for an unknown cause. So the zero of these shifts is unsure by about that much, and those from the blank were mostly more negative than the measured ones.", "threshold_shift_of_all_cells_V": {"mean": -1.008, "standard_error": 0.083, "cells": 128, "mean_from_the_stack_with_no_layer": -0.743}, "r2SCAN": {"vacuum_step_hafnia_less_silica_eV": -0.111, "slab_gap_eV": 3.964, "highest_filled_state_shares": {"Si": 0.0, "O": 0.97, "Hf": 0.01, "Sr": 0.02, "Eu": 0.0}, "lowest_empty_state_shares": {"Si": 0.31, "O": 0.57, "Hf": 0.03, "Sr": 0.03, "Eu": 0.06}, "threshold_shift_V": -1.362, "largest_force_left_eV_per_angstrom": 0.06, "dopants": {"Eu": {"effective_coordination_number": 5.39, "oxygen_bond_angstrom": 2.329, "share_of_its_oxygens_on_Si": 0.45, "share_of_its_oxygens_on_Hf": 0.73}, "Sr": {"effective_coordination_number": 5.13, "oxygen_bond_angstrom": 2.526, "share_of_its_oxygens_on_Si": 0.5, "share_of_its_oxygens_on_Hf": 0.58}}, "Si_O_Si_bridges": 42, "oxygens_on_one_Si": 12, "O_O_bonds": 0}, "structure_from_the_learned_potentials": {"cell_angstrom": [10.5, 10.5, 29.0], "elements": "Si Si O O O O O Si O O Si O O O Si O O O Si O O Si Si O O O O Si O O O O Si O Si O Si O Si O O O O O Si O Si Si Si O O Si Si O O O O O O Si O O O O O Si O Si Si O Si O O O O Hf O Hf Hf Hf O O O O O O Hf Hf Hf O O O Hf Hf Hf O O O O O Hf O O O O Hf Hf O O Hf O Hf O O O Hf Hf O O O Hf Hf O O Hf O Hf Hf O Hf O Hf O O O O O O O O O O O O O Sr Sr O O Sr Sr Eu Sr O O O O O Sr Eu O", "tags": "00011101010000001100100100011011000111101101111110000000010110110001011022212212211211211212211211212222111122221212121212111122212211111111222211111111111111111", "positions_angstrom": [[7.484, 8.54, 6.123], [7.099, 0.85, 6.112], [1.597, 6.34, 5.781], [3.615, 2.487, 12.845], [5.921, 2.718, 11.629], [8.495, 0.527, 11.678], [4.735, 9.194, 8.79], [1.865, 9.492, 11.606], [6.748, 2.186, 5.245], [10.105, 2.496, 11.359], [2.865, 2.581, 6.248], [6.34, 3.605, 7.356], [8.898, 7.745, 6.17], [1.711, 3.65, 5.811], [1.023, 4.974, 6.422], [5.766, 0.5, 7.011], [0.268, 5.817, 14.96], [7.905, 4.231, 12.009], [5.43, 6.338, 5.887], [4.28, 2.982, 5.608], [7.778, 2.337, 9.943], [6.027, 9.98, 8.262], [9.657, 0.68, 7.942], [10.04, 4.632, 9.773], [5.428, 6.012, 7.502], [2.886, 7.628, 7.738], [1.308, 4.886, 8.024], [1.688, 5.233, 14.354], [1.526, 6.359, 10.25], [9.919, 5.189, 6.231], [6.574, 0.031, 9.716], [7.636, 7.446, 15.14], [6.574, 5.019, 8.139], [10.076, 2.051, 8.736], [5.82, 3.424, 5.815], [1.602, 2.976, 9.945], [7.993, 0.73, 10.135], [1.447, 3.625, 14.735], [2.102, 6.71, 11.75], [6.456, 7.503, 5.457], [3.932, 3.834, 10.317], [5.772, 9.451, 14.498], [7.07, 8.876, 7.671], [1.209, 8.078, 12.181], [7.1, 3.583, 10.813], [6.585, 4.68, 9.71], [7.233, 8.702, 14.201], [4.306, 2.64, 11.435], [10.042, 1.031, 12.045], [3.097, 2.569, 7.847], [2.08, 8.963, 5.652], [1.762, 10.338, 6.482], [2.645, 7.499, 6.133], [8.332, 1.097, 7.132], [2.472, 10.2, 7.926], [7.482, 9.965, 5.311], [10.321, 6.966, 8.181], [2.574, 9.033, 10.175], [4.007, 6.961, 5.444], [0.544, 5.782, 9.133], [3.794, 1.483, 10.302], [2.395, 1.121, 5.727], [9.083, 10.372, 9.228], [1.584, 5.509, 12.735], [0.201, 0.15, 6.811], [9.241, 6.435, 7.06], [7.943, 5.784, 7.751], [0.019, 3.061, 9.909], [3.154, 8.936, 8.66], [10.221, 1.315, 13.611], [3.08, 2.719, 9.442], [5.884, 4.93, 5.159], [5.569, 4.117, 21.825], [5.572, 7.618, 21.818], [8.097, 0.624, 22.019], [0.185, 7.721, 19.638], [8.094, 7.622, 22.016], [4.313, 0.617, 23.402], [5.584, 0.821, 19.786], [9.563, 4.12, 23.414], [2.843, 7.614, 22.009], [6.448, 8.059, 17.953], [6.763, 0.495, 18.193], [0.322, 0.63, 21.82], [8.462, 4.393, 15.13], [1.548, 2.322, 20.145], [4.314, 4.116, 23.407], [9.882, 0.175, 15.44], [2.655, 9.264, 18.253], [5.603, 2.37, 23.782], [3.532, 1.62, 16.205], [0.318, 4.118, 21.831], [9.563, 7.621, 23.403], [5.54, 7.387, 19.59], [8.003, 2.001, 17.468], [3.163, 2.363, 23.836], [1.244, 10.232, 15.154], [9.595, 2.24, 19.105], [0.354, 9.372, 23.765], [6.845, 2.32, 20.248], [1.731, 9.368, 22.298], [0.321, 7.616, 21.82], [2.847, 0.621, 22.011], [3.164, 9.366, 23.823], [4.474, 2.66, 19.238], [0.223, 0.667, 19.706], [5.942, 4.122, 19.552], [1.224, 7.883, 17.957], [8.413, 5.876, 23.835], [9.566, 0.622, 23.405], [5.574, 0.628, 21.823], [1.727, 2.368, 22.31], [1.054, 5.83, 19.989], [5.602, 9.369, 23.769], [7.205, 8.157, 12.669], [6.979, 5.87, 22.307], [2.908, 2.049, 18.071], [8.094, 4.121, 22.028], [1.504, 9.394, 20.17], [3.164, 5.87, 23.833], [10.179, 4.092, 15.942], [6.982, 9.372, 22.306], [9.838, 4.678, 17.798], [9.655, 2.11, 16.131], [8.02, 9.199, 18.584], [3.664, 8.999, 16.592], [4.312, 7.615, 23.397], [1.726, 5.865, 22.31], [8.416, 9.371, 23.834], [0.398, 3.956, 19.391], [0.353, 5.872, 23.781], [6.979, 2.372, 22.312], [9.468, 9.588, 19.943], [9.072, 10.36, 17.295], [4.075, 0.271, 18.601], [4.923, 5.608, 18.649], [6.854, 5.856, 20.235], [1.81, 3.742, 17.926], [9.0, 7.44, 18.635], [6.574, 9.388, 20.184], [8.415, 2.37, 23.841], [5.602, 5.869, 23.774], [0.355, 2.367, 23.784], [2.843, 4.117, 22.025], [3.607, 7.126, 11.999], [2.824, 6.021, 17.593], [7.594, 2.493, 13.823], [2.888, 5.95, 15.112], [7.088, 3.705, 17.986], [2.832, 8.336, 14.503], [7.646, 6.025, 17.054], [2.294, 1.561, 14.275], [5.16, 8.943, 11.736], [2.934, 10.072, 12.662], [8.433, 9.84, 14.416], [3.713, 7.953, 19.302], [1.484, 0.577, 18.104], [0.65, 0.051, 11.392], [8.737, 6.165, 13.309], [5.277, 0.055, 16.363], [6.861, 1.631, 15.906]]}, "structure_after_r2SCAN": {"cell_angstrom": [10.5, 10.5, 29.0], "elements": "Si Si O O O O O Si O O Si O O O Si O O O Si O O Si Si O O O O Si O O O O Si O Si O Si O Si O O O O O Si O Si Si Si O O Si Si O O O O O O Si O O O O O Si O Si Si O Si O O O O Hf O Hf Hf Hf O O O O O O Hf Hf Hf O O O Hf Hf Hf O O O O O Hf O O O O Hf Hf O O Hf O Hf O O O Hf Hf O O O Hf Hf O O Hf O Hf Hf O Hf O Hf O O O O O O O O O O O O O Sr Sr O O Sr Sr Eu Sr O O O O O Sr Eu O", "tags": "00011101010000001100100100011011000111101101111110000000010110110001011022212212211211211212211211212222111122221212121212111122212211111111222211111111111111111", "positions_angstrom": [[7.484, 8.54, 6.123], [7.099, 0.85, 6.112], [1.597, 6.34, 5.781], [3.656, 2.351, 12.813], [5.943, 2.663, 11.57], [8.446, 0.469, 11.659], [4.735, 9.194, 8.79], [1.819, 9.358, 11.587], [6.748, 2.186, 5.245], [10.118, 2.389, 11.365], [2.865, 2.581, 6.248], [6.34, 3.605, 7.356], [8.898, 7.745, 6.17], [1.711, 3.65, 5.811], [1.023, 4.974, 6.422], [5.766, 0.5, 7.011], [0.351, 5.603, 15.066], [7.952, 4.159, 11.952], [5.43, 6.338, 5.887], [4.28, 2.982, 5.608], [7.79, 2.311, 9.891], [6.027, 9.98, 8.262], [9.657, 0.68, 7.942], [10.028, 4.59, 9.775], [5.428, 6.012, 7.502], [2.886, 7.628, 7.738], [1.308, 4.886, 8.024], [1.658, 4.95, 14.291], [1.532, 6.279, 10.214], [9.919, 5.189, 6.231], [6.567, 0.027, 9.699], [7.571, 7.199, 14.999], [6.574, 5.019, 8.139], [10.076, 2.051, 8.736], [5.82, 3.424, 5.815], [1.602, 2.953, 9.958], [7.982, 0.706, 10.115], [1.312, 3.36, 14.57], [2.043, 6.556, 11.732], [6.456, 7.503, 5.457], [3.931, 3.794, 10.331], [5.741, 9.185, 14.272], [7.07, 8.876, 7.671], [1.152, 7.94, 12.124], [7.111, 3.546, 10.773], [6.574, 4.668, 9.702], [7.228, 8.464, 14.062], [4.331, 2.564, 11.41], [10.001, 0.918, 12.043], [3.097, 2.569, 7.847], [2.08, 8.963, 5.652], [1.762, 10.338, 6.482], [2.645, 7.499, 6.133], [8.332, 1.097, 7.132], [2.472, 10.2, 7.926], [7.482, 9.965, 5.311], [10.321, 6.966, 8.181], [2.55, 8.957, 10.157], [4.007, 6.961, 5.444], [0.513, 5.748, 9.126], [3.801, 1.437, 10.252], [2.395, 1.121, 5.727], [9.086, 10.354, 9.214], [1.444, 5.375, 12.697], [0.201, 0.15, 6.811], [9.241, 6.435, 7.06], [7.943, 5.784, 7.751], [0.019, 3.022, 9.939], [3.154, 8.936, 8.66], [10.138, 1.143, 13.613], [3.077, 2.694, 9.444], [5.884, 4.93, 5.159], [5.308, 3.76, 21.55], [5.31, 7.261, 21.544], [7.835, 0.267, 21.744], [-0.04, 7.37, 19.388], [7.832, 7.265, 21.741], [4.051, 0.26, 23.128], [5.344, 0.488, 19.546], [9.301, 3.763, 23.14], [2.581, 7.257, 21.735], [6.227, 7.748, 17.727], [6.563, 0.172, 17.982], [0.06, 0.273, 21.546], [8.488, 4.219, 14.999], [1.322, 1.948, 19.868], [4.052, 3.758, 23.133], [9.79, -0.041, 15.425], [2.424, 8.94, 18.025], [5.341, 2.012, 23.507], [3.354, 1.348, 16.092], [0.057, 3.76, 21.556], [9.301, 7.264, 23.128], [5.3, 7.052, 19.342], [7.814, 1.733, 17.37], [2.902, 2.006, 23.562], [1.089, 9.921, 15.042], [9.341, 1.923, 18.995], [0.093, 9.015, 23.49], [6.599, 1.984, 19.982], [1.469, 9.011, 22.023], [0.059, 7.259, 21.546], [2.585, 0.263, 21.737], [2.902, 9.008, 23.548], [4.229, 2.34, 19.021], [-0.07, 0.273, 19.425], [5.682, 3.795, 19.323], [1.0, 7.559, 17.711], [8.151, 5.518, 23.561], [9.304, 0.264, 23.131], [5.312, 0.27, 21.548], [1.465, 2.01, 22.036], [0.858, 5.487, 19.755], [5.34, 9.011, 23.495], [7.294, 7.966, 12.517], [6.717, 5.513, 22.033], [2.634, 1.717, 17.935], [7.832, 3.764, 21.753], [1.252, 9.05, 19.9], [2.902, 5.513, 23.559], [10.135, 3.838, 15.919], [6.72, 9.015, 22.032], [9.553, 4.367, 17.731], [9.5, 1.892, 16.08], [7.8, 8.866, 18.392], [3.494, 8.725, 16.402], [4.05, 7.258, 23.123], [1.465, 5.508, 22.035], [8.154, 9.014, 23.559], [0.137, 3.602, 19.239], [0.091, 5.515, 23.507], [6.717, 2.014, 22.038], [9.214, 9.19, 19.786], [8.983, 10.136, 17.296], [3.782, -0.046, 18.466], [4.668, 5.276, 18.439], [6.619, 5.516, 19.971], [1.457, 3.37, 17.639], [8.792, 7.132, 18.369], [6.332, 9.042, 19.936], [8.153, 2.013, 23.567], [5.341, 5.512, 23.5], [0.093, 2.01, 23.51], [2.581, 3.759, 21.75], [3.544, 6.947, 12.014], [2.564, 5.658, 17.437], [7.577, 2.364, 13.758], [2.951, 5.575, 14.966], [6.837, 3.41, 17.766], [2.584, 7.995, 14.432], [7.431, 5.695, 16.858], [2.215, 1.295, 14.142], [5.155, 8.716, 11.762], [2.888, 9.897, 12.659], [8.392, 9.6, 14.389], [3.483, 7.614, 19.042], [1.224, 0.231, 17.848], [0.611, -0.067, 11.393], [8.843, 6.004, 13.26], [5.136, -0.229, 16.158], [6.774, 1.376, 15.741]]}, "run_times": ["melt and quench of 2 cells with the learned potential PET-MAD, 64 runs (161 atoms): 1,931 to 5,747 s each on 4 vCPUs (AMD EPYC, Intel Xeon).", "r²SCAN relaxation in VASP, 128 runs (161 atoms): 1,063 to 5,224 s each on 16 vCPUs (AMD EPYC, Intel Xeon).", "HSE06 single point in VASP, 4 runs (161 atoms): 1,303 to 2,457 s each on 16 vCPUs (AMD EPYC, Intel Xeon)."]}